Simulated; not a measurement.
{"capacitor": "A film of tetragonal (P4mm) BaTiO₃ (001), 17 cation planes thick, ending in TiO₂, at the polar bulk's lattice, between Ir(001) electrodes", "model": "It's a periodic stack at 0 K, which starts as one domain with abrupt, coherent interfaces, though the search may move their outermost anions. One slab of the electrode joins the film's top to the next image's bottom, which shorts the capacitor. The cell's area is 15.7 Å², each plane has 1 of the film's cations, and the electrodes are strained onto it. All but three planes at each face of the film move sideways as one, so in its middle the octahedra can't tilt, nor the film polarise in its plane. Each electrode is centred on the fourfold axis of a simple perovskite's cell, and the stack is held to whatever symmetry it has.", "method": "Plane-wave PAW DFT in VASP 6.6.1 at 520 eV, with 6 irreducible k-points, Gaussian smearing of 0.15 eV and no spin. For each face the learned potential PET-MAD proposed structures, from the registries that keep a simple perovskite's fourfold axis, at one orientation of the electrode. The whole stack's atoms and its third cell vector were then relaxed in r²SCAN+rVV10, with PET-MAD proposing the steps. Every other method is a single point on that structure. A barrier is the distance from the Fermi level to the film's band edge, extrapolated to its outermost cations along the straight line of the electrostatic potential at its middle's atoms, whose slope is the field. In a polar (001) fluorite that line is fitted with a tail from each face, which falls to 31% a plane, so its field is the one that the middle would have without the faces' distortions. r²SCAN+rVV10's edges are those of a crystal that repeats the film's middle, on a Γ-centred mesh and without spin–orbit coupling. Each other method's edges are those, moved by its difference from r²SCAN+rVV10 in the bulk. r²SCAN+rVV10, PBEsol, LDA and RPBE, whose gaps are too small, are each self-consistent in the whole stack, as is TASK, whose gap is wider. The values with HSE06's edges keep r²SCAN+rVV10's potential and Fermi level in the stack. Here HSE06 is also self-consistent in the whole stack, electrode included, on a coarser mesh of 3 irreducible k-points, of 4×4, with its exact exchange on 2×2. Its difference from r²SCAN+rVV10 on that mesh is added to r²SCAN+rVV10's values on the usual one. A hybrid isn't reliable in metals, so neither HSE06 value is a reference for the other.", "known_errors": "These ideal interfaces miss our marks against measured ones, which are rough, oxidised and full of defects. Our 52 barriers with HSE06's edges are a mean of 0.6 eV (28%) off, counting three that we couldn't calculate as wholly wrong, and their changes between electrodes 0.47 eV (94%), with 71% of signs right. In GaN the Fermi level always came out too near the valence band, by up to 1.2 eV. In our own tests, HSE06 in the whole stack differed from its edges alone by a mean of 0.15 eV, and by up to 0.7 (25%). An electrode twice as thick moved two stacks' barriers by up to 0.07 eV (3%), and Quantum ESPRESSO matched VASP's PBEsol barriers to a mean of 0.01 eV (under 1%). Faces of nearly the same energy can have very different barriers, and the search can miss a lower one. Between HfO₂, Hf₀.₅Zr₀.₅O₂ and ZrO₂ on one electrode, beyond the usual shift between those films, 30% of the barriers differed by over 0.25 eV (14% of their mean), and the worst by 2.5 eV, which can reverse the change on switching. So such a difference may come from the face that was found, and not from the film or electrode.", "numerical_checks": "The relaxation took 6 DFT points, and left a largest force of 0.046 eV/Å. A single point with spin ended with no moment over 0.05 µB. A finer k-mesh moves PBEsol's barriers by up to 0.088 eV (4.8% of its gap), and the voltage across the film from -0.588 to -0.485 V (by 18%).", "doubts": ["Some of these results are doubtful; see the notes after them."], "the_film's_bulk": {"lattice": "stress-free", "atoms_in_its_cell": 5, "that_cell's_r²SCAN+rVV10_edges_A": [3.965, 3.965, 4.061], "angles_deg": [90.0, 90.0, 90.0], "gaps_eV": {"r²SCAN+rVV10": 2.23, "PBEsol": 1.83, "LDA": 1.78, "RPBE": 1.91, "TASK": 2.62, "HSE06": 3.33}, "the_polar_phase's_r²SCAN+rVV10_polarisation_across_the_film_uC_per_cm2": 34.4, "its_PBEsol_optical_permittivity": 5.65}, "the_electrodes": {"crystal": "fcc Ir", "face": "Ir(001)", "r²SCAN+rVV10_bulk_a_b_c_A": [3.847, 3.847, 3.847], "principal_strains_to_fit_the_film_percent": [3.1, 3.1], "atomic_planes": 5, "atoms_in_its_first_plane": {"Ir": 2}}, "outcome_polarised_upwards": "It stays polar, with 67% of the bulk's polarisation across its middle.", "barriers_on_the_coarser_mesh_eV": {"r²SCAN+rVV10": {"for_electrons": [0.33, -0.51]}, "HSE06": {"for_electrons": [0.67, -0.69]}}, "notes_on_the_results": {"doubts": ["In this stack, in r²SCAN+rVV10 a band edge at a face is past the Fermi level, so carriers have spilled into the film and fill its middle. ", "The whole stack's exact exchange is on a halved mesh. "]}, "run_times": ["r²SCAN+rVV10 relaxation of the film's bulk crystal in VASP (5 atoms): 494 s on 32 vCPUs (AMD EPYC).", "r²SCAN+rVV10, PBEsol, LDA, RPBE, TASK band edges of the film's bulk crystal in VASP (5 atoms): 51 s on 32 vCPUs (AMD EPYC).", "HSE06 band edges of the film's bulk crystal in VASP (5 atoms): 881 s on 32 vCPUs (AMD EPYC).", "r²SCAN+rVV10 Berry phases and PBEsol optical permittivity of the film's bulk crystal in VASP (5 atoms): 1,003 s on 32 vCPUs (AMD EPYC).", "r²SCAN+rVV10 relaxation of an electrode's bulk crystal in VASP (4 atoms): 359 s on 16 vCPUs (AMD EPYC).", "search for an interface's structure with the learned potential PET-MAD, 2 runs (28 atoms): 24 to 25 s each on 8 vCPUs (AMD EPYC).", "first relaxation of a capacitor with the learned potential PET-MAD (53 atoms): 11 s on 8 vCPUs (Intel Xeon).", "r²SCAN+rVV10 relaxation of a capacitor in VASP, with steps from PET-MAD (53 atoms): 1,167 s on 32 vCPUs (AMD EPYC).", "r²SCAN+rVV10 single point of a capacitor in VASP, with Bader charges by critic2 (53 atoms): 340 s on 32 vCPUs (AMD EPYC).", "PBEsol, LDA, RPBE single points of a capacitor in VASP (53 atoms): 343 s on 32 vCPUs (AMD EPYC).", "PBEsol single point of a capacitor in VASP (53 atoms): 205 s on 32 vCPUs (AMD EPYC).", "r²SCAN+rVV10 single point of a capacitor with spin in VASP (53 atoms): 869 s on 32 vCPUs (Intel Xeon).", "TASK single point of a capacitor in VASP (53 atoms): 473 s on 32 vCPUs (AMD EPYC).", "r²SCAN+rVV10 band edges and Berry phase of a crystal that repeats the film's middle in VASP (5 atoms): 103 s on 32 vCPUs (AMD EPYC).", "HSE06 single point of a capacitor in VASP, with no result as it passed its time limit: 43,204 s on 32 vCPUs (Intel Xeon).", "r²SCAN+rVV10, HSE06 single points of a capacitor in VASP (53 atoms): 14,579 s on 32 vCPUs (AMD EPYC)."]}